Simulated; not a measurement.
{"formula": "Ba3CaNb2O9", "space_group": "P-3m1", "property": "infrared spectrum", "method": {"name": "r²SCAN, from the harmonic vibrations at Γ and the Born charges", "program": "dft", "known_error": "In our tests of r²SCAN on 200 measured infrared and Raman lines of 41 crystals, half of the frequencies were within 1.6% and nine in ten within 7%, soft ones worst, but no intensity was compared with a measurement."}, "notes": ["By symmetry, the optical modes are 4A1g + 5Eg, seen in Raman spectra alone; 7A2u + 9Eu, seen in infrared spectra alone; and 2A1u + A2g, seen in neither.", "Only a few kinds of bond are examined in naming a mode's motion, so it may also stretch others.", "The lines are at their harmonic, transverse frequencies. Stability away from Γ wasn't calculated. Intensities are areas, averaged over directions and for a mole of the formula as it's written. A relative one has the largest as 100, and is null where symmetry forbids the line. Brackets give the direction of the field that is absorbed. Only the main shares of the kinetic energy are given.", "The remaining notes are on the crystal's structure and ground state.", "In a wide-gap oxide of Ti, V, Nb, Ta, Mo or W, the gap in r²SCAN is typically 0 to 15% below the measured edge of absorption, by our tests."], "caution": "Some of these results are doubtful; see the notes after them.", "values": {"infrared_active_lines": 16, "strongest_line_cm-1": 618, "its_intensity_km_per_mol": 3385, "total_intensity_km_per_mol": 18843, "highest_polar_longitudinal_frequency_cm-1": 820, "lines": [{"frequency_cm-1": 64, "symmetry": "A1u", "relative_intensity": null, "raman_active": false, "kinetic_energy": "O 100%"}, {"frequency_cm-1": 77, "symmetry": "Eu (⊥ c)", "relative_intensity": 94, "raman_active": false, "kinetic_energy": "O 71%, Ba 28%"}, {"frequency_cm-1": 80, "symmetry": "A1g", "relative_intensity": null, "raman_active": true, "kinetic_energy": "Ba 96%"}, {"frequency_cm-1": 82, "symmetry": "A2u (∥ c)", "relative_intensity": 12, "raman_active": false, "kinetic_energy": "Ba 87%"}, {"frequency_cm-1": 83, "symmetry": "Eg", "relative_intensity": null, "raman_active": true, "kinetic_energy": "Ba 92%"}, {"frequency_cm-1": 96, "symmetry": "Eu (⊥ c)", "relative_intensity": 25, "raman_active": false, "kinetic_energy": "Ba 91%"}, {"frequency_cm-1": 99, "symmetry": "A2g", "relative_intensity": null, "raman_active": false, "kinetic_energy": "O 100%"}, {"frequency_cm-1": 109, "symmetry": "Eu (⊥ c)", "relative_intensity": 31, "raman_active": false, "kinetic_energy": "O 86%"}, {"frequency_cm-1": 111, "symmetry": "A2u (∥ c)", "relative_intensity": 11, "raman_active": false, "kinetic_energy": "Ba 54%, O 23%, Nb 22%"}, {"frequency_cm-1": 119, "symmetry": "Eg", "relative_intensity": null, "raman_active": true, "kinetic_energy": "O 80%"}, {"frequency_cm-1": 155, "symmetry": "Eu (⊥ c)", "relative_intensity": 70, "raman_active": false, "kinetic_energy": "Nb 40%, O 38%"}, {"frequency_cm-1": 214, "symmetry": "Eu (⊥ c)", "relative_intensity": 43, "raman_active": false, "kinetic_energy": "O 85%"}, {"frequency_cm-1": 225, "symmetry": "A1u", "relative_intensity": null, "raman_active": false, "kinetic_energy": "O 100%"}, {"frequency_cm-1": 249, "symmetry": "A1g", "relative_intensity": null, "raman_active": true, "kinetic_energy": "Nb 74%, O 24%"}, {"frequency_cm-1": 254, "symmetry": "A2u (∥ c)", "relative_intensity": 72, "raman_active": false, "kinetic_energy": "O 43%, Ca 38%, Nb 17%"}, {"frequency_cm-1": 276, "symmetry": "Eg", "relative_intensity": null, "raman_active": true, "kinetic_energy": "Nb 53%, O 47%"}, {"frequency_cm-1": 291, "symmetry": "Eu (⊥ c)", "relative_intensity": 0, "raman_active": false, "kinetic_energy": "Ca 83%"}, {"frequency_cm-1": 317, "symmetry": "A2u (∥ c)", "relative_intensity": 6, "raman_active": false, "kinetic_energy": "Ca 49%, Nb 29%, O 19%"}, {"frequency_cm-1": 346, "symmetry": "Eg", "relative_intensity": null, "raman_active": true, "kinetic_energy": "O 77%, Nb 21%"}, {"frequency_cm-1": 386, "symmetry": "Eu (⊥ c)", "relative_intensity": 0, "raman_active": false, "kinetic_energy": "O 98%"}, {"frequency_cm-1": 401, "symmetry": "A1g", "relative_intensity": null, "raman_active": true, "kinetic_energy": "O 81%, Nb 17%"}, {"frequency_cm-1": 405, "symmetry": "A2u (∥ c)", "relative_intensity": 0, "raman_active": false, "kinetic_energy": "O 93%"}, {"frequency_cm-1": 476, "symmetry": "Eu (⊥ c)", "relative_intensity": 26, "raman_active": false, "kinetic_energy": "O 98%", "motion": "stretches Nb–O"}, {"frequency_cm-1": 537, "symmetry": "A2u (∥ c)", "relative_intensity": 61, "raman_active": false, "kinetic_energy": "O 95%", "motion": "stretches Nb–O"}, {"frequency_cm-1": 611, "symmetry": "Eg", "relative_intensity": null, "raman_active": true, "kinetic_energy": "O 92%", "motion": "stretches Nb–O"}, {"frequency_cm-1": 618, "symmetry": "Eu (⊥ c)", "relative_intensity": 100, "raman_active": false, "kinetic_energy": "O 93%", "motion": "stretches Nb–O"}, {"frequency_cm-1": 803, "symmetry": "A2u (∥ c)", "relative_intensity": 6, "raman_active": false, "kinetic_energy": "O 99%", "motion": "stretches Nb–O"}, {"frequency_cm-1": 818, "symmetry": "A1g", "relative_intensity": null, "raman_active": true, "kinetic_energy": "O 94%", "motion": "stretches Nb–O"}]}, "structure": {"cell": {"a": 5.913, "c": 7.303}, "sites": [["Ba", "1a", 0, 0, 0], ["Ba", "2d", "1/3", "2/3", 0.3271], ["Ca", "1b", 0, 0, 0.5], ["Nb", "2d", "1/3", "2/3", 0.8295], ["O", "3e", 0.5, 0, 0], ["O", "6i", 0.177, 0.823, 0.6867]], "relaxed_in": "r²SCAN", "starting_structure": "a calculated one from the Materials Project"}, "ground_state": {"method": "r²SCAN", "program": "dft", "energy_above_hull_meV_per_atom": 0, "magnetic_order": "none"}, "notes_on_the_results": {"notes": ["The second strongest line, at 77 cm⁻¹, is 94% as strong as the strongest, so a small error could make them change places.", "The Born charges, as means over directions and each element's atoms, are 2.74 for Ba, 3.13 for Ca, 6.66 for Nb and −2.74 for O. A line's dipole needn't follow from the mean Born charges, since their principal values run from 2.03 to 3.03 for Ba and from −5.15 to −1.81 for O."]}, "run_times": {"this_property": ["r²SCAN DFPT Γ-point phonons, permittivity and Born charges with their ground state (15 atoms, 4×4×4 k-mesh, further k-points of its own for the field's response): 33 s on 16 vCPUs (AMD EPYC)."]}}